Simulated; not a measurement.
{"formula": "YScSe2", "space_group": "R3m", "property": "band gap", "method": {"name": "HSE06, without phonons or spin–orbit coupling", "program": "dft", "known_error": "In our tests HSE06 closed several narrow gaps, of up to 0.3 eV, and an optical one of 0.75 eV. A zero can also be false where the real crystal has a lower symmetry."}, "notes": ["The calculation keeps the crystal's symmetry, so it could miss a gap that needs orbitals or charges to order, or atoms to pair."], "values": {"band_gap_eV": 0.0}, "structure": {"cell": {"a": 3.87, "c": 20.731}, "sites": [["Y", "3a", 0, 0, 0], ["Sc", "3a", 0, 0, 0.1772], ["Se", "3a", 0, 0, 0.4236], ["Se", "3a", 0, 0, 0.585]], "relaxed_in": "r²SCAN", "starting_structure": "a calculated one from the Alexandria database"}, "ground_state": {"method": "r²SCAN", "program": "dft", "energy_above_hull_meV_per_atom": 59, "band_gap_eV": 0.0, "magnetic_order": "none"}, "notes_on_the_results": {"notes": ["The valence and conduction bands overlap, by at least 0.50 eV.", "The remaining notes are on the crystal's structure and ground state.", "Another structure of this formula, one from Alexandria in space group R3m too but with its atoms arranged differently, lies 46 meV per atom below the crystal."]}, "run_times": {"this_property": ["HSE06 single point with band energies (4 atoms, 196 k-points, bands at 7 k-points): 23 s on 16 vCPUs (AMD EPYC)."]}}